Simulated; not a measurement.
{"formula": "Cs2CdSn3Se8", "space_group": "P2_12_12_1", "property": "relaxed structure and ground state", "method": {"name": "r²SCAN+D4", "program": "dft", "in_general": "The crystal is relaxed with density functional theory in a plane-wave PAW code, using r²SCAN+D4, with spin. That is r²SCAN, a meta-GGA functional, with the D4 correction for dispersion forces. DFT starts from a learned potential's guess (PET-MAD or PET-OMat) where that lies near the starting structure, and from the starting structure too where the guess goes far. A few collinear magnetic orders are tried wherever a moment survives, and the relaxation keeps the starting symmetry unless such an order lowers it. All this is at 0 K, for perfectly ordered crystals, without zero-point energy, spin–orbit coupling or a Hubbard U. D4 adds an attraction between pairs of atoms, whose strength goes by their elements, their numbers of neighbours and their estimated charges, and a term for triples. For many elements the pairs' strength can change abruptly with the number of neighbours, which put steps of up to 40 meV per atom in the energies of their measured crystals as we scaled the cells. Such steps turned up with Be, Na, Mg, K, Ca, Cr, Mn, Fe, Co, Ni, Rb, Sr, Tc, Ru, Pd, In, Sn, Cs, Ba, Eu, Re, Os, Tl and Pb, though seldom with some of them. Smaller ones, of up to about 7 meV per atom, also turned up with some of the other elements, most often Mo and W."}, "notes": ["The dispersion term of r²SCAN+D4 can change abruptly with an atom's number of neighbours. As we scaled measured crystals' cells, this put steps of up to 7 meV per atom in the energies of some with Sn, and of up to 5 meV per atom in the energies of some with Cs. We didn't check this crystal or its elements' references for such a step. One could make its cell and energy wrong."], "values": {"volume_Å3_per_atom": 34.25, "density_g_per_cm3": 4.73, "formation_energy_eV_per_atom": -0.784, "band_gap_eV": 1.63, "least_direct_gap_eV": 1.63, "magnetic_order": "none"}, "structure": {"cell": {"a": 8.005, "b": 12.856, "c": 18.638}, "sites": [["Cs", "4a", 0.2452, 0.1879, 0.1564], ["Cs", "4a", 0.2494, 0.8761, 0.0505], ["Cd", "4a", 0.0179, 0.998, 0.3465], ["Sn", "4a", 0.0094, 0.4787, 0.6533], ["Sn", "4a", 0.2343, 0.4289, 0.9844], ["Sn", "4a", 0.2377, 0.4447, 0.3224], ["Se", "4a", 0.0069, 0.1133, 0.9503], ["Se", "4a", 0.0121, 0.1045, 0.7382], ["Se", "4a", 0.0241, 0.8764, 0.2309], ["Se", "4a", 0.0318, 0.8713, 0.4596], ["Se", "4a", 0.2347, 0.6304, 0.1579], ["Se", "4a", 0.236, 0.6237, 0.9525], ["Se", "4a", 0.2394, 0.862, 0.8506], ["Se", "4a", 0.2388, 0.6396, 0.3555]], "relaxed_in": "r²SCAN+D4", "starting_structure": "a measured one from the Crystallography Open Database", "before_relaxation": {"space_group": "P2_12_12_1", "cell": {"a": 7.934, "b": 12.734, "c": 18.539}, "sites": [["Cs", "4a", 0.2448, 0.1832, 0.1571], ["Cs", "4a", 0.2498, 0.8736, 0.0512], ["Cd", "4a", 0.0209, 0.9972, 0.3468], ["Sn", "4a", 0.01, 0.4796, 0.6529], ["Sn", "4a", 0.2336, 0.427, 0.9847], ["Sn", "4a", 0.2373, 0.4468, 0.3217], ["Se", "4a", 0.0069, 0.115, 0.9499], ["Se", "4a", 0.0128, 0.1049, 0.7381], ["Se", "4a", 0.0255, 0.8781, 0.2302], ["Se", "4a", 0.0344, 0.8698, 0.4599], ["Se", "4a", 0.2333, 0.6292, 0.1587], ["Se", "4a", 0.2357, 0.6217, 0.9516], ["Se", "4a", 0.2375, 0.8613, 0.8516], ["Se", "4a", 0.241, 0.6423, 0.3559]]}}, "measured": ["Measured at an unlisted temperature: a = 7.934 Å, b = 12.734 Å and c = 18.539 Å (Morris et al., Chemistry of Materials, 2013; COD 4001813). The relaxed volume is 2.4% larger. In the measured cell, the relaxed fractional coordinates put every atom within 0.07 Å of its measured place."], "notes_on_the_results": {"notes": ["Relaxed Cs₂CdSn₃Se₈: space group P2_12_12_1, 56 atoms in the primitive cell, 34.25 Å³ per atom, 4.73 g/cm³", "Neighbours: Cs1 has 11 Se at 3.68 to 4.59 Å, 4 Sn at 4.46 to 4.71 Å, 1 Cs at 4.47 Å and 1 Cd at 4.51 Å [1 more Se at 5.22 Å]. Cs2 has 9 Se at 3.73 to 4.11 Å. Cd has 4 Se at 2.64 to 2.67 Å [CdSe₄ tetrahedron, angles 97 to 117°]. Sn1, Sn2 and Sn3 have 4 Se at 2.48 to 2.60 Å [SnSe₄ tetrahedron, angles 96 to 118°]. Se1 and Se6 have 2 Sn at 2.56 to 2.60 Å (83 to 100° apart) and 3 Cs at 3.73 to 4.40 Å. Se2 has 2 Sn at 2.55 and 2.60 Å (98° apart) and 3 Cs (1 at 3.94, 1 at 3.99 and 1 at 4.50 Å). Se3 and Se7 have 1 Sn at 2.48 to 2.49 Å, 1 Cd at 2.65 to 2.66 Å (Sn–Se–Cd 96 to 100°) and 2 Cs at 3.68 to 3.86 Å. Se4 has 1 Sn at 2.48 Å, 1 Cd at 2.67 Å (Sn–Se–Cd 97°) and 3 Cs (1 at 3.89, 1 at 4.06 and 1 at 4.15 Å). Se5 has 1 Sn at 2.48 Å, 1 Cd at 2.64 Å (Sn–Se–Cd 105°) and 1 Cs at 3.74 Å. Se8 has 2 Sn at 2.57 and 2.58 Å (84° apart) and 2 Cs at 3.93 and 4.18 Å. The shortest Sn–Sn distance is 3.44 Å and Cd–Sn 3.82 Å.", "Formation energy: −0.784 eV per atom, from bcc Cs (space group Im-3m), hcp Cd (space group P6_3/mmc), grey Sn (space group Fd-3m) and trigonal Se (space group P3_121).", "Magnetism: no moments survive from a start with parallel spins.", "Band gap (r²SCAN+D4): 1.63 eV, direct, at Γ."]}, "run_times": {"this_calculation": ["The learned potential PET-MAD, first guess at the structure, which DFT may not use (56 atoms): 19 s on 4 vCPUs (AMD EPYC).", "r²SCAN+D4 single point, 2 runs (56 atoms): 66 s (6 k-points, spin-polarised) and 5.2 min (24 k-points) on 16 vCPUs.", "r²SCAN+D4 relaxation (56 atoms, 6 k-points, 6 steps): 1.8 min on 16 vCPUs (AMD EPYC).", "r²SCAN+D4 single point with band energies, 3 runs (56 atoms, 6 k-points): from 72 s (bands at 8 k-points) to 2.0 min (bands at 14 k-points) on 16 vCPUs, summing to 4.8 min.", "Together these used 3.5 vCPU-hours."]}}